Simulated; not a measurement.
{"formula": "LuMnO3", "space_group": "P6_3cm", "property": "the elastic constants, and the bulk, shear and Young's moduli", "method": {"name": "small strains, starting from the crystal as relaxed in vdW-DF-cx", "program": "VASP 6.6.1", "run_in": "vdW-DF-cx", "as_run": ["VASP strained the relaxed crystal, in vdW-DF-cx."], "in_general": "The cell is strained slightly along each independent direction, its atoms are relaxed, and the elastic constants are read from the stresses, in the ground state's own method and magnetic order. The moduli are Hill's means for a dense polycrystal at 0 K. They say how a perfect crystal gives at first, and nothing of when it yields or breaks. Our DFT code, VASP or ABINIT gives the forces and stresses, and our own scripts fit the constants to them. Outside our DFT code they also relax the atoms, and they correct VASP's stress for its cutoff."}, "notes": ["VASP strained the relaxed crystal, in vdW-DF-cx."], "values": {"bulk_modulus_in_GPa": 172, "shear_modulus_in_GPa": 74, "Young's_modulus_in_GPa": 194}, "structure": {"cell": {"a": 5.968, "c": 11.414}, "sites": [["Lu", "2a", 0, 0, 0], ["Lu", "4b", "1/3", "2/3", 0.0497], ["Mn", "6c", 0.3337, 0, 0.2786], ["O", "2a", 0, 0, 0.3029], ["O", "4b", "1/3", "2/3", 0.2576], ["O", "6c", 0.3018, 0, 0.1148], ["O", "6c", 0.364, 0, 0.4419]], "relaxed_in": "vdW-DF-cx", "starting_structure": "a measured one from the Crystallography Open Database"}, "notes_on_the_results": {"notes": ["Elastic constants in GPa (atoms relaxed under strains of about 1%, x along a and y in the plane of a and b, averaged over magnetic domains): C₁₁ = 229, C₁₂ = 122, C₁₃ = 131, C₃₃ = 355, C₄₄ = 94.7.", "A polycrystal, by Hill's mean: bulk modulus 172 GPa, shear modulus 74.0 GPa, Young's modulus 194 GPa, Poisson's ratio 0.31."], "on_the_method": {"caveats": ["Its ground state is ferrimagnetic by opposed spins, unequal in size or number, on sites that are all alike in the starting structure."]}}, "run_times": {"this_calculation": ["The learned potential PET-OMat, finite-difference Hessian to precondition DFT's relaxation, 7 runs (30 atoms): 17 to 21 s each on 4 vCPUs (AMD EPYC), summing to 2.3 min.", "VASP, vdW-DF-cx relaxation in a fixed cell for the elastic constants, 7 runs (30 atoms, 180 k-points, spin-polarised): from 27 min (2 steps) to 2.2 h (8 steps) on 32 vCPUs, summing to 12 h.", "Together these used 376 vCPU-hours."]}}